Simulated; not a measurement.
{"formula": "Sn5TeSe4", "space_group": "I4", "property": "spontaneous polarisation and its reversal", "method": {"name": "r²SCAN+rVV10, with a search for a non-polar structure from which the Berry phase could be followed, at 0 K", "program": "The DFT code, with our own scripts for that search", "known_error": "In our tests on eight crystals a second program repeated the reference's energy within about 4 meV per atom, but those references all had sound paths to their crystals, and lay less than 200 meV per atom above them."}, "notes": ["The reference was relaxed with its symmetry held, and is given with its own axes, origin and order of sites.", "Of five far references that were found, DFT was given only the two that a learned potential, PET-OMat, chose after relaxing each itself. No value here is the potential's.", "References were sought only in the crystal's primitive cell. An antipolar order that needs a larger cell wasn't tried, and could lie far lower, even below the crystal.", "The values leave out spin–orbit coupling.", "The remaining notes are on the crystal's structure and ground state.", "The ground state's two gaps alone don't show whether spin–orbit coupling has inverted the bands.", "With spin–orbit coupling a gap in r²SCAN+rVV10 is usually too narrow, unless the bands are inverted, so it needn't be nearer the real one than the gap without."], "caution": "Some of these results are doubtful; see the notes after them.", "structure": {"cell": {"a": 9.589, "c": 6.144}, "sites": [["Sn", "2a", 0, 0, 0], ["Sn", "8c", 0.1083, 0.3071, 0.5275], ["Te", "2a", 0, 0, 0.489], ["Se", "8c", 0.1074, 0.2948, 0.9859]], "relaxed_in": "r²SCAN+rVV10", "starting_structure": "a calculated one from the Alexandria database"}, "values": {"spontaneous_polarisation_μC_per_cm2": null, "switching_barrier_upper_bound_meV_per_atom": null, "polar_well_depth_upper_bound_meV_per_atom": 4.5, "ideal_switching_field_upper_bound_MV_per_cm": null, "reference_energy_above_the_crystal_meV_per_atom": 4.5, "reference_structure": {"space_group": "I4/m", "cell": {"a": 9.579, "c": 6.073}, "sites": [["Sn", "2a", 0, 0, 0], ["Sn", "8h", 0.1919, 0.3925, 0], ["Te", "2b", 0, 0, 0.5], ["Se", "8h", 0.1062, 0.7036, 0]]}}, "ground_state": {"method": "r²SCAN+rVV10", "program": "dft", "energy_above_hull_meV_per_atom": 44, "magnetic_order": "none"}, "notes_on_the_results": {"notes": ["No polarisation or barrier is given. The reference is a non-polar structure halfway to the reversed crystal, but it has no gap, or one under 0.15 eV, in r²SCAN+rVV10 (whose gaps are usually too narrow). Each atom is taken straight to a nearby place of its kind in the reversed copy, so routes on which a group turns far, and most on which layers slide, aren't tried.", "The search went on to far references, which take a large shear, or a shift of over 1.2 Å for some atom or 0.56 Å as a root mean square. Their paths' values are printed only for comparison, since a real crystal may well not switch by so long a route.", "A far one, in space group I4/mmm, lies 156 meV per atom above the crystal. It gives no firm polarisation, since it has no gap, or one under 0.15 eV, in r²SCAN+rVV10 (whose gaps are usually too narrow). Followed across the little gap that is left, its path gives a polarisation of 32.9 μC/cm² along +c and a barrier of 156 meV per atom, which are too unsure to be given as values.", "A far one, in space group P-1, lies 193 meV per atom above the crystal. It gives no polarisation, since it has no gap, or one under 0.15 eV, in r²SCAN+rVV10 (whose gaps are usually too narrow).", "The remaining notes are on the crystal's structure and ground state.", "In r²SCAN+rVV10, a gap as narrow as this crystal's is often half the real one, or less."]}, "run_times": {"this_property": ["r²SCAN+rVV10 relaxation, 6 runs (10 atoms): from 9 s (81 k-points, 2 steps) to 47 s (160 k-points, 10 steps) on 16 vCPUs (AMD EPYC), summing to 2.1 min.", "r²SCAN+rVV10 single point, 2 runs (10 atoms, 160 k-points): 14 to 15 s each on 4 vCPUs (AMD EPYC).", "r²SCAN+rVV10 single point (10 atoms, 324 k-points): 12 s on 16 vCPUs (AMD EPYC).", "r²SCAN+rVV10 single point with band energies, 4 runs (10 atoms): from 7 s (96 k-points, bands at 46 k-points) to 18 s (96 k-points, bands at 391 k-points) on 16 vCPUs (AMD EPYC), summing to 43 s.", "r²SCAN+rVV10 single point with band energies, 5 runs (10 atoms): from 12 s (81 k-points, bands at 6 k-points) to 20 s (96 k-points, bands at 30 k-points) on 4 vCPUs (AMD EPYC), summing to 82 s.", "The learned potential PET-OMat, screening of polarisation-switching paths (10 atoms, 5 paths): 20 s on 4 vCPUs (Intel Xeon).", "r²SCAN+rVV10 single point with Berry-phase polarisation, 10 runs (10 atoms, 5×5×5 k-mesh): 15 to 23 s each on 4 vCPUs (AMD EPYC), summing to 3.2 min.", "Together these used 70 vCPU-minutes."]}}